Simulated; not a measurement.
{"formula": "Sc5In4Al", "space_group": "P4/mmm", "property": "electric field gradients and quadrupole couplings", "method": {"name": "r²SCAN", "program": "dft", "known_error": "In our tests on 74 crystals, none a known magnet or with a U, 83 quadrupole couplings lay typically 10% from the measured ones, but small ones can be far off, and in four salts with nearly degenerate d orbitals Fe's Mössbauer splittings were mostly 1.6 to 3 times too large."}, "notes": ["The gradients are for atoms at rest. Vzz is the tensor's principal value of largest size. A coupling is the size of eQVzz/h, for the isotope's tabulated quadrupole moment Q (Stone, IAEA, INDC(NDS)-0833, 2021). A site's number counts its element's sites in the structure's order.", "Spin–orbit coupling is left out, which can move the gradients at and beside In. In our tests it moved some heavy elements' by next to nothing, and Bi's in Bi₂Se₃ by over half.", "The gradients are those of the magnetic state, whose order, uneven filling of the orbitals or slight distortion can give a site a gradient or an asymmetry that the structure's symmetry forbids. Where it makes a site's atoms differ, the largest is given. An NQR line leaves out the hyperfine field of that order, which would split it.", "The remaining notes are on the crystal's structure and ground state.", "r²SCAN can give a metal moments that are too large, or that the real one lacks, and can choose the wrong order."], "caution": "The crystal's structure or ground state is in some doubt; see the notes after the results.", "values": {"sites": {"Sc1": {"Vzz_1e21_V_per_m2": 1.21, "asymmetry": 0.0, "isotope": "45Sc", "quadrupole_coupling_size_MHz": 6.43, "highest_NQR_line_MHz": 1.38}, "Sc2": {"Vzz_1e21_V_per_m2": 1.28, "asymmetry": 0.0, "isotope": "45Sc", "quadrupole_coupling_size_MHz": 6.83, "highest_NQR_line_MHz": 1.46}, "Sc3": {"Vzz_1e21_V_per_m2": 0.51, "asymmetry": 0.0, "isotope": "45Sc", "quadrupole_coupling_size_MHz": 2.72, "highest_NQR_line_MHz": 0.583}, "In1": {"Vzz_1e21_V_per_m2": -14.1, "asymmetry": 0.0, "isotope": "115In", "quadrupole_coupling_size_MHz": 264, "highest_NQR_line_MHz": 44.0}, "In2": {"Vzz_1e21_V_per_m2": -12.8, "asymmetry": 0.0, "isotope": "115In", "quadrupole_coupling_size_MHz": 239, "highest_NQR_line_MHz": 39.8}, "Al": {"Vzz_1e21_V_per_m2": -2.51, "asymmetry": 0.0, "Vzz_axis": "along c", "isotope": "27Al", "quadrupole_coupling_size_MHz": 8.9, "highest_NQR_line_MHz": 2.67}}}, "structure": {"cell": {"a": 3.166, "c": 21.619}, "sites": [["Sc", "1a", 0, 0, 0], ["Sc", "2g", 0, 0, 0.2039], ["Sc", "2g", 0, 0, 0.4079], ["In", "2h", 0.5, 0.5, 0.1018], ["In", "2h", 0.5, 0.5, 0.3051], ["Al", "1d", 0.5, 0.5, 0.5]], "relaxed_in": "r²SCAN", "starting_structure": "a calculated one from the Alexandria database"}, "ground_state": {"method": "r²SCAN", "program": "dft", "energy_above_hull_meV_per_atom": 6, "magnetic_order": "antiferromagnetic", "kind_of_order_is_decided_in_this_method": false}, "notes_on_the_results": {"notes": ["By Löwdin's projections, Al's p orbital along the axis of Vzz holds 1.01 electrons, and the two across it 0.78 each on average. These counts move charge from anions to cations, so they compare only between sites with like neighbours, and to about 0.03 electron. In our tests such counts followed large changes of a gradient, but not always those of about 10%.", "At Sc1, Sc2, Sc3, In1 and In2, a coarser mesh of k-points may change the gradient by up to a quarter, or by 0.04 × 10²¹ V/m² where it is small.", "The remaining notes are on the crystal's structure and ground state.", "The crystal's relaxation moved far from the starting structure.", "The magnetic order is undecided, since the lowest states are too close to rank with confidence."]}, "run_times": {"this_property": ["r²SCAN single point with electric field gradients, 2 runs (20 atoms, spin-polarised): 33 s (242 k-points) and 47 s (400 k-points) on 16 vCPUs (AMD EPYC).", "r²SCAN single point (20 atoms, 256 k-points, spin-polarised): 56 s on 16 vCPUs (AMD EPYC).", "Together these used 36 vCPU-minutes."]}}